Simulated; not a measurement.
{"material": "Pm-3m NiAl(110) on Fm-3m HoS(100)", "family": "joints between two conductors", "design": {"substrate": "HoS", "film": "NiAl", "fit": 1}, "method": "One abrupt interface between two stoichiometric slabs in vacuum, at 0 K, with the film strained to the substrate. Indices are on the axes of each space group's standard setting. Each crystal was relaxed beforehand in r²SCAN+rVV10 in VASP. The learned potential PET-MAD ranked its faces and endings, and with D3 chose the arrangement, and but for magnetic metals and some other magnets set the film's thinning and inner displacements and each slab's far face, which DFT holds as they are. r²SCAN+rVV10 in our DFT code (PAW, 480 eV, dipole correction) relaxed up to 6 Å on each side of the interface, and the same atoms of each slab alone, for up to three pairs of endings. The values are those of the pair with the highest work of separation less the cost of its two cuts, which is the potential's less what the bare slabs gain in DFT.", "check_against_measurements": {"summary": "The works were compared with published values for 30 pairs. The 6 pairs of solid elements, whose values rest on estimated surface energies, were 0.27 J/m² off (root mean square), but the 24 of a metal on a carbide, nitride or boride, mostly measured as liquid drops and then raised by 28% (the median by which the solid metals' calculated surface energies exceed their liquids' measured surface tensions), were 1.3 J/m² too high on average, and their differences hardly beat predicting none (1.15 against 1.26 J/m²). The work functions of 41 faces, nearly all of elements, were 0.31 eV off, and 0.11 eV too low on average. Works between other compounds, and the distance, are unchecked. About a fifth of the library was added after this comparison: most of its magnets, ordered alloys and semimetals, every crystal of over 24 atoms, and those with Pr, Nd or a noble gas.", "properties": {"work of separation": {"bar": "missed, with an error in a change of 1.18 J/m², against a bar of 0.45 and 1.44 for predicting no change", "least_change_taken_as_resolved": "1.45 J/m²"}, "contact potential": {"bar": "missed, with an error in a change of 0.41 eV, against a bar of 0.30 and 0.82 for predicting no change", "least_change_taken_as_resolved": "0.45 eV"}}}, "warnings": ["The 4f electrons of Ho are held in the core, as for a trivalent atom, by pslibrary's PAW files with an added f projector that was set by agreement with VASP.", "Nothing tests how far the two crystals would react in time, or whether this interface could be grown. Other faces, endings or oxygen contents can give very different values."], "caution": "Some of these results are doubtful; see the notes after them.", "substrate": {"formula": "HoS", "space_group": "Fm-3m", "lattice_lengths_A": [5.457, 5.457, 5.457], "face": "(100)", "cells_in_the_ending": 1, "outer_planes_before_relaxing": "HoS, HoS at 2.7 Å", "on_the_relaxed_bare_face": "each element's outermost atom lies at a depth of 0.0 Å for S and 0.4 Å for Ho", "bare_work_function_eV": 2.44}, "film": {"formula": "NiAl", "space_group": "Pm-3m", "lattice_lengths_A": [2.857, 2.857, 2.857], "face": "(110)", "cells_in_the_ending": 1, "outer_planes_before_relaxing": "NiAl, NiAl at 2.0 Å", "on_the_relaxed_bare_face": "each element's outermost atom lies at a depth of 0.0 Å for Al and 0.2 Å for Ni", "note": "The lattice lengths are the unstrained crystal's, and the bare levels the strained film's.", "bare_work_function_eV": 4.87}, "fit": "4 cells of NiAl(110) on 3 of HoS(100), with [001] along [001], in 44.7 Å² and 78 atoms; the film is strained by +1.3% and −4.5% in the plane and +2.0% along its normal", "values": {"work_of_separation_J_per_m2": 1.79, "shortest_distance_across_A": 2.29, "contact_potential_eV": 2.43}, "standard_errors": {}, "definitions": {"work_of_separation_J_per_m2": "The energy to part the interface into two relaxed slabs, with the film still strained.", "shortest_distance_across_A": "The shortest distance between an atom of the substrate and one of the film.", "contact_potential_eV": "The film's work function less the substrate's, on the bare faces that join."}, "search": ["the learned potential PET-MAD, with D3's dispersion, relaxed 32 placings, and has a work of separation of 1.74 J/m² for this one", "HoS ends, before relaxing and in one cell of its face, in HoS, HoS at 2.7 Å", "NiAl ends, before relaxing and in one cell of its face, in NiAl, NiAl at 2.0 Å", "the potential has no spin, and was given Y in place of Ho"], "other_endings": [], "bonding": "shortest distance across 2.29 Å (Ni–S, the film's atom first); contacts within 1.17 times their covalent radii and 0.7 Å of both atoms' shortest: Ni–S 2.2 per nm² at 2.29 Å, Ni–Ho 6.7 per nm² at 2.60–2.98 Å, Al–Ho 9.0 per nm² at 3.11–3.12 Å", "structure": {"cell_A": [[3.859, 3.859, 0.0], [-7.718, 3.859, 0.0], [0.0, 0.0, 38.4]], "symbols": "Ho S Ho S Ho S Ho S Ho S Ho S Ho S Ho S Ho S Ho S Ho S Ho S Ho S Ho S Ho S Ni Al Ni Al Ni Al Ni Al Ni Al Ni Al Ni Al Ni Al Ni Al Ni Al Ni Al Ni Al Ni Al Ni Al Ni Al Ni Al Ni Al Ni Al Ni Al Ni Al Ni Al Ni Al Ni Al Ni Al", "substrate_atoms": 30, "positions_from_the_learned_potential_A": [[-3.86, 3.86, 7.18], [-1.93, 5.79, 6.86], [-1.93, 5.79, 9.74], [-3.86, 3.86, 9.81], [-3.86, 3.86, 12.53], [-1.93, 5.79, 12.53], [-1.93, 5.78, 15.24], [-3.87, 3.86, 15.39], [-3.89, 3.88, 18.5], [-1.92, 5.76, 17.95], [-0.0, 0.0, 7.18], [1.93, 1.93, 6.86], [-5.79, 5.79, 9.74], [-0.0, 0.0, 9.81], [0.0, 0.0, 12.53], [1.93, 1.93, 12.53], [1.92, 1.93, 15.24], [3.86, 3.86, 15.39], [-3.85, 7.7, 18.47], [1.9, 1.95, 17.94], [-0.0, 3.86, 7.18], [-1.93, 1.93, 6.86], [-1.93, 1.93, 9.74], [-0.0, 3.86, 9.81], [-0.0, 3.86, 12.53], [-1.93, 1.93, 12.53], [-1.93, 1.93, 15.26], [-0.0, 3.86, 15.37], [-0.01, 3.86, 18.65], [-1.94, 1.93, 17.98], [-3.38, 3.33, 31.4], [-5.79, 3.82, 31.54], [-4.82, 4.78, 29.38], [-4.34, 2.37, 29.43], [-3.38, 3.34, 27.37], [-5.79, 3.82, 27.36], [-4.83, 4.79, 25.29], [-4.34, 2.37, 25.33], [-3.38, 3.34, 23.33], [-5.79, 3.82, 23.21], [-4.8, 4.76, 21.13], [-4.34, 2.36, 21.24], [-0.48, 0.44, 31.4], [0.97, 4.78, 31.54], [-1.93, 1.89, 29.38], [2.41, 3.34, 29.43], [-0.48, 0.44, 27.37], [0.96, 4.78, 27.36], [-1.93, 1.89, 25.3], [2.41, 3.33, 25.33], [-0.48, 0.44, 23.33], [0.98, 4.8, 23.25], [-1.93, 1.89, 21.08], [2.4, 3.34, 21.23], [-1.45, 5.26, 31.4], [-3.86, 5.75, 31.54], [-2.89, 6.71, 29.38], [-2.41, 4.3, 29.43], [-1.45, 5.27, 27.37], [-3.86, 5.75, 27.36], [-2.89, 6.71, 25.29], [-2.41, 4.3, 25.33], [-1.44, 5.26, 23.29], [-3.86, 5.75, 23.21], [-2.93, 6.74, 21.11], [-2.4, 4.3, 21.24], [1.45, 2.37, 31.4], [-0.96, 2.85, 31.54], [-0.0, 3.82, 29.38], [0.48, 1.41, 29.43], [1.45, 2.37, 27.37], [-0.97, 2.85, 27.36], [0.0, 3.82, 25.31], [0.49, 1.41, 25.33], [1.44, 2.38, 23.28], [-0.98, 2.84, 23.25], [-0.0, 3.82, 21.28], [0.48, 1.42, 21.24]], "relaxed_positions_A": [[-3.86, 3.86, 7.18], [-1.93, 5.79, 6.86], [-1.93, 5.79, 9.74], [-3.86, 3.86, 9.81], [-3.86, 3.86, 12.53], [-1.93, 5.79, 12.53], [-1.94, 5.79, 15.25], [-3.87, 3.86, 15.36], [-3.89, 3.88, 18.48], [-1.91, 5.76, 17.93], [-0.0, 0.0, 7.18], [1.93, 1.93, 6.86], [-5.79, 5.79, 9.74], [-0.0, 0.0, 9.81], [0.0, 0.0, 12.53], [1.93, 1.93, 12.53], [1.93, 1.93, 15.25], [3.85, 3.86, 15.36], [-3.85, 7.69, 18.44], [1.89, 1.95, 17.93], [-0.0, 3.86, 7.18], [-1.93, 1.93, 6.86], [-1.93, 1.93, 9.74], [-0.0, 3.86, 9.81], [0.0, 3.86, 12.53], [-1.93, 1.93, 12.53], [-1.93, 1.93, 15.31], [-0.01, 3.86, 15.33], [-0.01, 3.85, 18.6], [-1.94, 1.93, 17.99], [-3.37, 3.34, 31.36], [-5.78, 3.82, 31.5], [-4.82, 4.79, 29.35], [-4.33, 2.38, 29.39], [-3.37, 3.34, 27.34], [-5.78, 3.82, 27.33], [-4.81, 4.79, 25.25], [-4.34, 2.37, 25.29], [-3.4, 3.37, 23.31], [-5.78, 3.82, 23.16], [-4.8, 4.77, 21.11], [-4.28, 2.35, 21.17], [-0.47, 0.45, 31.36], [0.97, 4.79, 31.5], [-1.92, 1.89, 29.35], [2.42, 3.34, 29.39], [-0.48, 0.45, 27.34], [0.97, 4.79, 27.33], [-1.92, 1.89, 25.26], [2.41, 3.33, 25.29], [-0.45, 0.42, 23.31], [1.0, 4.81, 23.16], [-1.92, 1.89, 20.28], [2.4, 3.39, 21.16], [-1.44, 5.27, 31.36], [-3.85, 5.75, 31.5], [-2.89, 6.72, 29.35], [-2.4, 4.3, 29.39], [-1.44, 5.27, 27.34], [-3.85, 5.75, 27.33], [-2.89, 6.72, 25.25], [-2.4, 4.31, 25.29], [-1.42, 5.25, 23.21], [-3.85, 5.75, 23.15], [-2.91, 6.74, 21.1], [-2.38, 4.25, 21.17], [1.46, 2.37, 31.36], [-0.96, 2.86, 31.5], [0.01, 3.82, 29.35], [0.49, 1.41, 29.39], [1.45, 2.38, 27.34], [-0.96, 2.86, 27.33], [0.01, 3.82, 25.26], [0.5, 1.42, 25.29], [1.44, 2.39, 23.21], [-0.98, 2.83, 23.16], [0.01, 3.82, 21.2], [0.44, 1.43, 21.17]], "largest_force_eV_per_A": 0.048}, "notes_on_the_results": {"known_limit": "Where our DFT code holds a lanthanide's 4f shell in the core, it uses pslibrary's PAW files with an added f projector. That projector was set by agreement with VASP, so a repeat in VASP isn't wholly independent. "}, "run_times": ["structure search with the learned potential PET-MAD and D3 (78 atoms): 93 s on 16 vCPUs (AMD EPYC).", "r²SCAN+rVV10 relaxation of a slab in our DFT code, 3 runs (30 to 78 atoms): 52 to 172 s each on 16 vCPUs (AMD EPYC, Intel Xeon).", "r²SCAN+rVV10 single point of a slab in our DFT code, 3 runs (30 to 78 atoms): 34 to 133 s each on 16 vCPUs (AMD EPYC, Intel Xeon)."]}